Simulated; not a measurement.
{"step": "SiH3N(CH3)2* → SiH2N(CH3)2* + H*", "covered_by": "I*, 10 in the cell, or 6.5 a nm²", "face": "TaSi₂(10-12)", "about": "Part of a network of reactions for the thermal atomic layer deposition of TaSi2 on itself. The slab was cut from the crystal at rev-vdW-DF2's lattice (a = 4.800, c = 6.586 Å), and is 7.6 Å thick, with its lowest 52% of atoms held and Si outermost. In rev-vdW-DF2 it had the lowest surface energy of 24 endings of 6 low-index faces that aren't polar, each in its smallest cell, at chemical potentials midway between those of the film's equilibria with its two neighbouring solids. In rev-vdW-DF2's tests of this slab with Cl, CO and an adatom, a finer k-mesh than the energies' moved an energy of adsorption by up to 0.009 eV (0.6%), a wider cell (where the site was the same) by 0.01 eV (0.7%), and more held layers by 0.06 eV (3.8%), where the percentages are of those energies' mean size.", "method": "Plane-wave PAW DFT in our DFT code. rev-vdW-DF2 made the structures and vibrations, from starts that learned potentials proposed, and r²SCAN+rVV10, optB88-vdW and RPBE are single points on those structures. optB88-vdW is close kin to rev-vdW-DF2, so their agreement shows little. RPBE has no dispersion, so it binds large fragments too weakly, to the slab and to each other. A star marks what is adsorbed. Energies are electronic, with no zero-point energy unless they say so. PET-MAD ran with D3 dispersion. The slab is Ta27Si60, with its lowest 45 atoms held, in a cell of 1.53 nm² by 27.5 Å, with a dipole correction. Its k-mesh is 2×2 shifted for structures and 3×3 shifted for energies, which are extrapolated from a Gaussian smearing of 0.2 eV. Each energy had a search for lower electronic states. rev-vdW-DF2's also tested for a magnet, and the other methods have spin only where it found one. In a bond or a structure the slab's atoms are marked (s) and the layer's (l), and z is from the slab's highest atom under the layer alone. Atoms count as bonded within 1.22 times the sum of their covalent radii plus 0.1 Å, and hollows of different stacking aren't told apart. Wavenumbers are with the slab held still, so by the reduced mass the stretch of a bond to one of its atoms is too low, by up to about half where that atom is much the lighter. The layer is held still too, so the stretch of a heavy atom's bond to one of its light atoms can be several times too low. The layer's copies are spectators, and whatever the equation names is added to them. Every structure has that same count, which stay whole on the slab but are arranged anew, and its energy is taken against the layer alone, as its own search arranged it, which needn't be the lowest way. What is added can squeeze the spectators into the rest of a small cell, which can cost more than on a wide face at this coverage. Only a metal atom that is added, bare or in a complex, may bond to spectators, and not if one of its ligands is their like. Any other bond to one counts as another species, and so as another step. Whether such a layer would form, or last at a process's temperature, isn't tested here. Each reactant and product is at its lowest found, in a cell of its own with the whole layer. But SiH3N(CH3)2* was sought by landing the free molecule, so a lower form may lie behind a barrier. A path may pass through such a form, and the values still count from the given one.", "the_layer_alone_in_rev-vdW-DF2": {"copies_by_their_bonds": {"I to 1 Si and 1 Ta": 5, "I to 1 Si": 4, "I to 1 Ta": 1}, "it_rebuilds_the_face": "It moves atoms of the slab by up to about 0.8 Å."}, "search": "The learned potential PET-MAD began 18 scans and 40 guesses with the bonds half made, tried tops in 80 further arrangements of the spectators, and refined the lowest. DFT tried 4 of its lowest paths, and a lower one may exist. Moves between sites, of the spectators too, are taken to be faster than the step.", "known_errors": ["Against 15 barriers of small molecules on Ru, Rh, Ir and NiAl, derived from measurements (three are those of functionals that match molecular beams, one of them RPBE), the mean absolute error was 0.41 eV (46% of the mean size) in rev-vdW-DF2, 0.50 (55%) in r²SCAN+rVV10, 0.35 (39%) in optB88-vdW and 0.16 (18%) in RPBE. On average rev-vdW-DF2 put the 7 from the gas 0.56 eV (77%) too low, the 5 splittings on the surface 0.29 eV (31%) too low and the 3 recombinations 0.28 eV (22%) too high. In rev-vdW-DF2, 29 differences between them of over 0.2 eV (0.87 on average) were 58% off, and 86% had the right sign. So rev-vdW-DF2 missed our pass mark (0.2 eV and 25%, with differences under 50% off and 85% right in sign). RPBE met it. Trends between faces are barely tested. No measured case had a halogen, a precursor or a large ligand, or was on Mo or a silicide.", "That check is of clean faces. Among spectators only two values were checked, water's binding among O on Ru and CO's barrier to burning among O on Rh (with 0.44 of a layer, against the measured 0.5), and the mean absolute error was 0.18 eV (20% of the mean size) in rev-vdW-DF2, 0.33 (37%) in r²SCAN+rVV10, 0.18 (21%) in optB88-vdW and 0.27 (30%) in RPBE. These are too few for a pass.", "A lower arrangement may exist. A fragment that is no step's reactant has seldom had such a start.", "Of 161 random states and tops on covered faces, a search twice as long from another seed found one lower by over 0.1 eV for 29 (18%), by 1.12 eV at most, and only a higher one for 25. It found one for 1 of the 2 that had none.", "In 14 random cases with no spin in the narrower cells, VASP's r²SCAN+rVV10 gave the saddles' heights over their two ends within 0.008 eV of this program's on average (1.0% of their mean size), and 0.04 eV at worst."], "outcome": "The top is a saddle that was converged on DFT's forces, with a negative curvature along its mode. DFT relaxations from its two sides gave the structures before and after it. Those could stop at 0.05 eV/Å, so either may be a shelf and no true minimum.", "top_above_the_reactants_eV": {"covered": {"rev-vdW-DF2": 1.73, "r²SCAN+rVV10": 1.94, "optB88-vdW": 2.07, "RPBE": 3.1, "range": "1.37 eV, 62% of their mean size (0.34 eV without RPBE)"}, "clean": {"rev-vdW-DF2": 0.1, "r²SCAN+rVV10": 0.1, "optB88-vdW": 0.12, "RPBE": 0.13}}, "top_above_the_free_molecule_eV": {"covered": {"rev-vdW-DF2": 1.29, "r²SCAN+rVV10": 1.47, "optB88-vdW": 1.5, "RPBE": 3.3, "range": "2.01 eV, 106% of their mean size (0.21 eV without RPBE)", "signs": "agree"}, "clean": {"rev-vdW-DF2": -1.55, "r²SCAN+rVV10": -1.73, "optB88-vdW": -1.36, "RPBE": -0.38}}, "rise_of_the_top_from_the_clean_face_eV": {"rev-vdW-DF2": 2.84, "r²SCAN+rVV10": 3.2, "optB88-vdW": 2.86, "RPBE": 3.69, "range": "0.85 eV, 27% of their mean size (0.36 eV without RPBE)", "signs": "agree"}, "rates": {"about": "By transition-state theory, at kT/h over the highest in free energy of the top and the two sides, with no tunnelling, diffusion or count of equivalent paths. Where two fragments meet, a constant is per site, and is to be multiplied by both coverages. The adsorbate's atoms vibrate harmonically on a rigid slab, with imaginary modes and those under 50 cm⁻¹ raised to that, which understates the entropy of what is loosely bound. They leave out the layer's own vibrations and the entropy of its arrangements. The products apart have no energy here, so no rise to them is counted.", "°C": [200, 300, 400], "forward": {"rev-vdW-DF2_zero_point_change_to_the_top_eV": 0.0, "rev-vdW-DF2_prefactor_over_the_top_at_300_°C_per_s": "4.0e+09", "log10_rate_constant_per_s": {"rev-vdW-DF2": [-8.7, -5.6, -3.4], "r²SCAN+rVV10": [-10.9, -7.4, -4.9], "optB88-vdW": [-12.4, -8.6, -5.9], "RPBE": [-23.3, -17.6, -13.6], "range": [14.6, 12.0, 10.2], "range_without_RPBE": [3.7, 3.0, 2.5]}}, "from_the_gas": {"about": "Of an ideal gas that is trapped at every collision, and then either leaves or takes this step, on 15 sites a nm². It assumes a free way to where the path begins, which may be a ready hole in the layer, so the real chance may be orders of magnitude lower.", "collisions_per_site_and_s_at_10_Pa": [9300.0, 8500.0, 7800.0], "log10_chance_per_collision_if_the_way_in_is_free": {"rev-vdW-DF2": [-20.9, -18.4, -16.6], "r²SCAN+rVV10": [-22.9, -20.0, -18.0], "optB88-vdW": [-23.1, -20.2, -18.1], "RPBE": [-42.3, -36.1, -31.7], "range": [21.4, 17.7, 15.1], "range_without_RPBE": [2.2, 1.8, 1.5]}}}, "in_rev-vdW-DF2": {"apart": {"SiH3N(CH3)2*": "it lies clear of the slab", "H*": "H to 2 Ta"}, "along_the_path": {"before": {"eV_against_the_top_on_the_structures_mesh": -0.02, "parting_Si10–H13_Å": 1.73, "bonded": "N to 1 Si; Si to 1 Si and 2 Ta; H to 1 Ta (×2)"}, "top": {"eV_against_the_top_on_the_structures_mesh": 0.0, "parting_Si10–H13_Å": 2.11, "bonded": "N to 1 Si; Si to 1 Si and 2 Ta; H to 1 Ta; H to 1 Si and 1 Ta"}, "after": {"eV_against_the_top_on_the_structures_mesh": -0.14, "parting_Si10–H13_Å": 2.73, "bonded": "N to 1 Si; Si to 1 Si and 2 Ta; H to 1 Ta; H to 1 Si and 1 Ta"}}, "at_the_top": {"bonds_to_the_slab_Å": {"N5–Si(s)": [1.99], "Si10–Si(s)": [2.51], "Si10–Ta(s)": [2.56, 2.66], "H11–Ta(s)": [1.87], "H13–Si(s)": [1.82], "H13–Ta(s)": [1.87]}, "own_bonds_Å": {"C1–N5": 1.49, "N5–C6": 1.49, "N5–Si10": 1.89, "Si10–H11": 1.67, "Si10–H12": 1.48}, "bader_charge_e": -0.93, "bader_charges_e": {"C1": 0.27, "N5": -1.5, "C6": 0.27, "Si10": 1.52}, "work_function_eV": {"the_layer_alone": 4.92, "with_it": 4.81}, "wavenumbers_cm-1": "211i 126 163 188 213 225 272 316 333 366 385 432 559 616 667 699 795 886 987 1059 1090 1134 1182 1216 1375 1399 1405 1420 1429 1442 1510 1588 2186 2927 2968 3027 3050 3068 3073", "to_the_nearest_spectators_Å": ["H9–I(l) 2.52", "H2–I(l) 2.73", "H4–I(l) 2.89"], "structure_Å": "C1 0.00 0.00 2.42; H2 0.92 -0.34 1.94; H3 0.24 0.83 3.11; H4 -0.44 -0.83 2.98; N5 -0.96 0.50 1.40; C6 -2.25 0.69 2.13; H7 -3.03 1.11 1.49; H8 -2.07 1.35 2.98; H9 -2.61 -0.28 2.50; Si10 -0.23 1.99 0.49; H11 1.19 1.12 0.51; H12 -0.03 3.01 1.55; H13 -2.27 2.37 0.09; Si(s) -0.97 -0.21 -0.45; Ta(s) -1.62 2.14 -1.65; Ta(s) 1.42 0.98 -1.33; Si(s) -2.85 4.09 0.11; I(l) -2.43 -2.58 1.49; I(l) 3.57 -0.98 1.91; I(l) 0.96 -3.33 2.60"}}, "notes": ["SiH3N(CH3)2* is bound differently on the clean face (N to 1 Si; Si to 1 Si and 2 Ta; H to 1 Ta (×2)), so the two faces' values are of unlike states.", "In RPBE the reactant lies above the free molecule at this structure, so barriers and rates from that state mean little there."], "doubts": ["Some of these results are doubtful; see the notes after them."], "notes_on_the_results": {"doubts": ["SiH3N(CH3)2*, with the layer, moves an atom of the slab by about 0.8 Å, so it doesn't simply lie on the face as that was cut.", "In rev-vdW-DF2 1 of 6 starts of SiH3N(CH3)2* didn't stay as they were. The lowest of those became SiH2N(CH3)2* + H*, 1.87 eV above the given state, which may be short-lived.", "On PET-MAD 13 of 112 starts of SiH3N(CH3)2* broke up, so it may split where it reaches the slab, as most of those starts put it in a ready hole in the layer. Its state is only the lowest that stayed whole.", "In rev-vdW-DF2 1 of 3 starts of SiH3N(CH3)2* on the clean face didn't stay as they were. The lowest of those became SiH2N(CH3)2* + H*, 0.13 eV above the given state, which may be short-lived.", "H*, with the layer, moves an atom of the slab by about 0.83 Å, so it doesn't simply lie on the face as that was cut.", "The top, with the layer, moves an atom of the slab by about 1.11 Å, so it doesn't simply lie on the face as that was cut."]}, "run_times": ["a search for a fragment's layers with the learned potential PET-MAD (103 atoms): 1,424 s on 16 vCPUs (AMD EPYC).", "anneals by molecular dynamics, and relaxations with a learned potential, and not DFT (97 atoms): 120 s on one shared H100.", "relaxations with a learned potential, and not DFT (97 atoms): 1 s on one shared H100.", "rev-vdW-DF2 relaxation of a slab in our DFT code, 5 runs (97 atoms): 125 to 521 s each on 16 vCPUs (AMD EPYC, Intel Xeon).", "rev-vdW-DF2 single point on a slab in our DFT code, with a search for lower electronic states, 4 runs (97 to 110 atoms): 62 to 739 s each on 16 vCPUs (AMD EPYC).", "a search for a fragment's poses with the learned potential PET-MAD (100 atoms): 940 s on 16 vCPUs (AMD EPYC).", "a search for a step's saddles with the learned potential PET-MAD, 2 runs (100 to 110 atoms): 692 to 1,505 s each on 16 vCPUs (Intel Xeon).", "a search for a fragment's poses among spectators with the learned potential PET-MAD (110 atoms): 2,039 s on 16 vCPUs (Intel Xeon).", "rev-vdW-DF2 search for a saddle and its ends in our DFT code, with the learned potential PET-MAD choosing the steps (110 atoms): 1,764 s on 16 vCPUs (AMD EPYC).", "r²SCAN+rVV10 single point on a slab in our DFT code, with a search for lower electronic states, 2 runs (97 to 110 atoms): 335 to 428 s each on 16 vCPUs (AMD EPYC, Intel Xeon).", "optB88-vdW single point on a slab in our DFT code, with a search for lower electronic states, 2 runs (97 to 110 atoms): 115 to 127 s each on 16 vCPUs (AMD EPYC, Intel Xeon).", "RPBE single point on a slab in our DFT code, with a search for lower electronic states, 2 runs (97 to 110 atoms): 93 to 142 s each on 16 vCPUs (AMD EPYC, Intel Xeon).", "rev-vdW-DF2 force constants of an adsorbate by finite differences in our DFT code, 3 runs (110 atoms): 683 to 2,410 s each on 16 vCPUs (AMD EPYC, Intel Xeon)."]}